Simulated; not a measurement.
{"compound": "Mg(C14H29OSi2)2", "formula": "C28H58MgO2Si4", "g_per_mol": 563.4, "ligands_with_charges_guessed_from_their_bond_lengths": {"C14H29OSi2": "C[Si](C)(C)[CH-]C=C(CC1CCCO1)[Si](C)(C)C, bound by 1 C and 1 O"}, "crystal": "The start is a measured structure (at 100 K, Solomon et al., 2008, doi:10.1039/b803364a; COD 7103212). As it's used here, it's in Pccn and is made of molecules, with 4 C28H58MgO2Si4 in a primitive cell.", "method": "Plane-wave PAW DFT in VASP 6.6.1, at 520 eV, without spin–orbit coupling. rev-vdW-DF2 relaxed the crystal, with its cell and in its starting symmetry unless a mode at Γ proved clearly unstable, and the free molecule. r²SCAN-D4, r²SCAN+rVV10 and, in all but the dearest crystals, PBE0-D4 are single points on those structures. The compound is taken to stay this crystal and to evaporate whole: melting, other crystal forms, the loss of a ligand and decomposition weren't calculated, so a value doesn't show that it can be sublimed. Each molecule is in a cube that keeps it over 9 Å from its images, with a dipole correction. The crystal's k-mesh is 2×1×1 for its energies, in a primitive cell of 11.9×15.1×19.4 Å, and repeats over at least 10.5 Å for its relaxation. PBE0's exact exchange is cut off at 7 Å in both phases. No larger or smaller molecule was tried in the vapour. Its vibrations weren't calculated, so it has no vapour pressure, and the crystal's stability is untested.", "known_errors": ["In a check against measurements, rev-vdW-DF2 met our marks for enthalpies and temperatures, but missed our mark for changes between like compounds. They're mostly halides, carbonyls, cyclopentadienyls and β-diketonates, with no amide or alkoxide. Some vibrations, single points and gases' shapes were redone after its first scores.", "On 69 measured crystals the enthalpy's mean error was 13% in rev-vdW-DF2, 13% in r²SCAN-D4, 19% in r²SCAN+rVV10 and 11% in PBE0-D4, with biases of +8%, +3%, +17% and +3%. Part of that is the measurements', as two of one compound differ by 13% on average, in the 39 that have several. In rev-vdW-DF2 the change between 92 like pairs was off by 14 kJ/mol (81% of its mean size), with the right sign in 40 of the 53 changes of 10 kJ/mol or more.", "On 29, the kelvins at which a measured pressure is reached were off by 8%, 12%, 8% and 12%, in that order of methods, and the pressures by a mean 1.0, 1.6, 1.0 and 1.7 powers of ten. For the 16 metal-organics, hypothetical packings included, log10 of the calculated pressure over the measured one averaged +1.2, +1.9, +0.1 and +2.4, and 9 M(acac)3's entropies of sublimation were 12 to 20% too high, which r²SCAN+rVV10's high enthalpies offset.", "Hypothetical packings were off by 24% in 25 enthalpies and 15% in 6 temperatures, in rev-vdW-DF2. The worst temperature, ZrBr4's, was off by -44%.", "A second DFT program, our DFT code, repeated 44 early crystals' static energies on the same structures. It differed by a mean 1.5% in r²SCAN+rVV10, but was always lower in rev-vdW-DF2: by 4 to 7% for compounds with carbon, and by up to 18% for halides.", "In small crystals, 680 eV (six tested) or finer grids (five) moved the static energies by 0.6% at most. Another 3 Å on the least vacuum and the mesh's least repeat (eleven) moved them by up to 0.3%, or 2% in SbI3. A larger cell for the vibrations moved six crystals' entropies by up to 1.6%, and their lowest optical modes by up to 7%, but in 39 whose first cell had forces of over 0.04 eV/Å it moved the entropy by up to 6%, and in 17 of those a low mode by 10 to 58%. ", "For a random 30 early molecules of over 35 atoms, a longer search of the gas's shapes, from another seed, gained at most 0.6 kJ/mol (0.3% of the static energy). "], "spin": {"net_unpaired_electrons": "0", "about": "No other spin of the crystal's own molecule was calculated."}, "sublimation": [{"change": "Mg(C14H29OSi2)2, crystal → Mg(C14H29OSi2)2, gas", "static_energy_kJ_per_mol": {"rev-vdW-DF2": 175.1, "r²SCAN-D4": 153.8, "r²SCAN+rVV10": 175.4, "PBE0-D4": 149.9, "range": "25.5 kJ/mol, 16% of their mean size"}, "enthalpy_at_298_K_kJ_per_mol_guessed_as_2RT_less": {"rev-vdW-DF2": 170.1, "r²SCAN-D4": 148.8, "r²SCAN+rVV10": 170.4, "PBE0-D4": 145.0, "range": "25.4 kJ/mol, 16% of their mean size"}}], "parts_of_the_first_static_energy_kJ_per_mol": {"parting_the_rigid_molecules_in_rev-vdW-DF2": 191.3, "their_relaxing_in_the_gas_in_rev-vdW-DF2": -16.2, "the_D4_term_of_r²SCAN-D4": 106.0, "the_D4_term_of_PBE0-D4": 163.1}, "in_rev-vdW-DF2": {"mean_bonds_Å": {"measured": {"Mg–O": 2.063, "Mg–C": 2.174}, "relaxed_crystal": {"Mg–O": 2.078, "Mg–C": 2.18}, "gas": {"Mg–O": 2.092, "Mg–C": 2.16}}, "crystal": {"density_g_per_cm3": 1.074, "short_contacts_between_molecules_Å": {"C···H": 2.8, "H···H": 2.24, "C···C": 3.55}, "space_group": "Pccn", "hall_symbol": "-P 2ab 2ac", "cell_Å_and_degrees": [11.92, 15.096, 19.366, 90.0, 90.0, 90.0], "fractional_sites": "Si 0.2982 0.5571 0.8759; Si 0.4945 0.2271 0.8539; Mg 0.2500 0.2500 0.9520; O 0.2188 0.3447 0.0276; C 0.3726 0.3810 0.8885; C 0.3476 0.4577 0.9235; C 0.3600 0.4605 0.0013; C 0.1353 0.3238 0.0805; C 0.1657 0.3808 0.1439; C 0.2654 0.4374 0.1193; C 0.2543 0.4368 0.0411; C 0.3204 0.5425 0.7803; C 0.3759 0.6600 0.9046; C 0.1432 0.5781 0.8895; C 0.4018 0.1743 0.7860; C 0.6023 0.2957 0.8058; C 0.5686 0.1371 0.9042; C 0.4122 0.2961 0.9144; H 0.3593 0.3831 0.8322; H 0.4286 0.4168 0.0192; H 0.3829 0.5278 0.0192; H 0.1400 0.2520 0.0897; H 0.0515 0.3401 0.0601; H 0.1879 0.3399 0.1889; H 0.0940 0.4225 0.1587; H 0.2644 0.5051 0.1402; H 0.3463 0.4069 0.1339; H 0.1835 0.4796 0.0246; H 0.4084 0.5264 0.7679; H 0.2974 0.6037 0.7526; H 0.2671 0.4890 0.7599; H 0.3674 0.6728 0.9605; H 0.3438 0.7188 0.8772; H 0.4663 0.6543 0.8929; H 0.0942 0.5188 0.8752; H 0.1135 0.6338 0.8574; H 0.1244 0.5939 0.9439; H 0.3430 0.1266 0.8094; H 0.4517 0.1394 0.7465; H 0.3512 0.2253 0.7595; H 0.5615 0.3530 0.7807; H 0.6459 0.2575 0.7653; H 0.6663 0.3221 0.8415; H 0.6325 0.1658 0.9390; H 0.6112 0.0902 0.8694; H 0.5087 0.0992 0.9362; H 0.4497 0.2997 0.9667"}, "gas": {"Mg(C14H29OSi2)2": {"search": "The learned potential OrbMol-v2 relaxed 24 shaken starts, with any groups turned, and no other isomer tried. DFT relaxed the shape that it has in the crystal's start, and the potential's lowest. The second ended lower, by 4.1 kJ/mol.", "ligand_atoms_at_bonding_distance": "Mg has 2 C and 2 O", "dipole_D": 8.1, "structure_Å": "Si 0.924 3.742 2.852; Si -2.525 -2.366 -3.319; Si 0.497 2.004 -2.447; Si -2.624 -0.175 1.826; Mg 0.318 -0.274 0.093; O 1.622 -0.567 1.702; O 1.235 -1.890 -0.868; C 0.809 2.364 0.382; C -2.028 -1.316 -0.737; C 1.449 2.476 1.594; C -1.684 -2.274 -1.662; C 2.690 1.653 1.876; C -0.698 -3.365 -1.294; C 1.646 -1.850 2.383; C 2.664 -1.856 -1.124; C 3.073 -1.979 2.940; C 3.102 -3.329 -1.137; C 3.604 -0.524 2.951; C 1.786 -4.110 -1.378; C 2.395 0.335 2.576; C 0.739 -3.030 -1.661; C 2.090 5.231 2.784; C 1.037 3.059 4.615; C -0.836 4.337 2.541; C -3.355 -0.733 -3.764; C -3.838 -3.728 -3.294; C -1.306 -2.827 -4.694; C -1.321 2.505 -2.350; C 1.453 3.450 -3.205; C 0.665 0.525 -3.613; C -3.240 1.417 1.018; C -4.138 -1.142 2.421; C -1.588 0.267 3.344; C 1.127 1.534 -0.769; C -1.584 -1.141 0.636; H -0.106 2.968 0.272; H -2.720 -0.538 -1.097; H 3.271 1.439 0.957; H 3.382 2.197 2.548; H -0.735 -3.620 -0.216; H -0.929 -4.305 -1.832; H 1.369 -2.617 1.647; H 0.891 -1.830 3.189; H 3.125 -1.247 -0.335; H 2.831 -1.370 -2.102; H 3.693 -2.621 2.297; H 3.060 -2.429 3.942; H 3.561 -3.615 -0.179; H 3.845 -3.508 -1.926; H 4.012 -0.228 3.928; H 4.399 -0.388 2.200; H 1.493 -4.678 -0.480; H 1.858 -4.820 -2.214; H 1.760 0.516 3.465; H 0.792 -2.710 -2.720; H 3.139 4.927 2.936; H 1.845 5.974 3.560; H 2.030 5.728 1.802; H 0.335 2.226 4.784; H 0.800 3.849 5.346; H 2.054 2.700 4.848; H -0.945 4.809 1.551; H -1.118 5.088 3.296; H -1.562 3.511 2.602; H -4.127 -0.449 -3.032; H -3.848 -0.819 -4.746; H -2.626 0.090 -3.825; H -3.402 -4.701 -3.012; H -4.313 -3.852 -4.281; H -4.626 -3.496 -2.561; H -0.535 -2.055 -4.842; H -1.840 -2.955 -5.650; H -0.795 -3.782 -4.480; H -1.947 1.700 -1.931; H -1.711 2.745 -3.353; H -1.464 3.399 -1.721; H 1.388 4.341 -2.558; H 1.064 3.726 -4.200; H 2.521 3.203 -3.318; H 1.718 0.203 -3.699; H 0.313 0.767 -4.630; H 0.075 -0.330 -3.245; H -3.825 2.014 1.737; H -3.896 1.209 0.156; H -2.408 2.044 0.660; H -4.777 -1.427 1.569; H -4.753 -0.554 3.123; H -3.838 -2.070 2.934; H -1.210 -0.640 3.847; H -2.175 0.833 4.086; H -0.720 0.885 3.056; H 2.176 1.175 -0.783; H -1.148 -2.058 1.083"}}}, "run_times": ["r²SCAN single point on a molecule, to choose its spin, in VASP (93 atoms): 63 s on 32 vCPUs (AMD EPYC).", "rev-vdW-DF2 relaxation of a crystal and its cell in VASP (372 atoms): 2,587 s on 32 vCPUs (AMD EPYC).", "single points on a crystal, up to r²SCAN+rVV10, in VASP (372 atoms): 1,544 s on 32 vCPUs (AMD EPYC).", "single points on a crystal, up to PBE0, in VASP (372 atoms): 6,568 s on 32 vCPUs (AMD EPYC).", "rev-vdW-DF2 single point on a molecule in its crystal's shape, in VASP (93 atoms): 185 s on 32 vCPUs (Intel Xeon).", "a search of a molecule's shapes, with the learned potential OrbMol-v2 (93 atoms): 180 s on 8 vCPUs (Intel Xeon).", "rev-vdW-DF2 relaxation of a molecule in VASP, 2 runs (93 atoms): 1,109 to 1,362 s each on 32 vCPUs (Intel Xeon).", "single points on a molecule, up to r²SCAN+rVV10, in VASP (93 atoms): 454 s on 32 vCPUs (AMD EPYC).", "single points on a molecule, up to PBE0, in VASP (93 atoms): 2,199 s on 32 vCPUs (Intel Xeon)."]}